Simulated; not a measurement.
{"formula": "CsCaPSe4", "space_group": "P2_1/m", "property": "effective masses", "method": {"name": "r²SCAN+rVV10 without spin–orbit coupling or phonons, as the bare bands' conductivity masses, averaged over each edge's carriers at 300 K", "program": "The DFT code and BoltzTraP2 26.3.1", "known_error": "In our tests against HSE06 with spin–orbit coupling, r²SCAN's mean masses were 8% off for the electrons of 12 semiconductors and 13% off for the holes of nine, which were mostly too light."}, "notes": ["A carrier's mass is the harmonic mean over directions.", "The distance to the next band is the least at one k-point, among the states within 0.1 eV of the edge.", "Coordinates of k are in the reciprocal axes of the conventional cell.", "The remaining notes are on the crystal's structure and ground state.", "The gap in r²SCAN+rVV10 is typically 20 to 30% too narrow, by our tests."], "values": {"electron_mass_mₑ": 0.67, "electron_masses_by_direction_mₑ": {"along b": 0.44, "at 19° from the normal to the ab plane": 0.75, "at 19° from a": 1.2}, "electron_density_of_states_mass_mₑ": 0.69, "effective_density_of_conduction_states_at_300_K_per_cm3": 1.4e+19, "conduction_bottom_at": "zone-boundary point k = (0.5, 0, 0)", "distance_to_the_next_conduction_band_eV": 0.26, "hole_mass_mₑ": 1.5, "hole_masses_by_direction_mₑ": {"along b": 0.58, "at 3° from a": 3.9, "at 3° from the normal to the ab plane": 20}, "hole_density_of_states_mass_mₑ": 3.9, "effective_density_of_valence_states_at_300_K_per_cm3": 1.9e+20, "valence_top_at": "near k = (0.19, 0, −0.06)", "distance_to_the_next_valence_band_eV": 0.06}, "structure": {"cell": {"a": 6.654, "b": 7.042, "c": 9.592, "beta": 109.4}, "sites": [["Cs", "2e", 0.2327, 0.25, 0.4323], ["Ca", "2e", 0.2657, 0.25, 0.9536], ["P", "2e", 0.6957, 0.25, 0.8262], ["Se", "2e", 0.8872, 0.25, 0.6786], ["Se", "2e", 0.8974, 0.25, 0.06], ["Se", "4f", 0.4829, -0.0002, 0.7874]], "relaxed_in": "r²SCAN+rVV10", "starting_structure": "a calculated one from the Alexandria database"}, "ground_state": {"method": "r²SCAN+rVV10", "program": "dft", "energy_above_hull_meV_per_atom": 2, "magnetic_order": "none"}, "run_times": {"this_property": ["r²SCAN+rVV10 single point with band energies, 5 runs (14 atoms, 24 k-points): from 17 s (bands at 48 k-points) to 43 s (bands at 320 k-points) on 16 vCPUs (Intel Xeon), summing to 2.5 min.", "r²SCAN+rVV10 single point with band energies (14 atoms, 24 k-points, bands at 1 k-point): 15 s on 4 vCPUs (Intel Xeon).", "BoltzTraP2, band interpolation and Boltzmann transport (14 atoms, 7 bands, 474 irreducible k-points): 3 s on 4 vCPUs (AMD EPYC).", "Together these used 42 vCPU-minutes."]}}